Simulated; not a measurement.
{"formula": "Ti2NbZn3", "space_group": "P4/mmm", "property": "electric field gradients and quadrupole couplings", "method": {"name": "r²SCAN", "program": "dft", "known_error": "In our tests on 74 crystals, none a known magnet or with a U, 83 quadrupole couplings lay typically 10% from the measured ones, but small ones can be far off, and in four salts with nearly degenerate d orbitals Fe's Mössbauer splittings were mostly 1.6 to 3 times too large."}, "notes": ["The gradients are for atoms at rest. Vzz is the tensor's principal value of largest size. A coupling is the size of eQVzz/h, for the isotope's tabulated quadrupole moment Q (Stone, IAEA, INDC(NDS)-0833, 2021). A site's number counts its element's sites in the structure's order.", "The gradients are those of the magnetic state, whose order, uneven filling of the orbitals or slight distortion can give a site a gradient or an asymmetry that the structure's symmetry forbids. Where it makes a site's atoms differ, the largest is given. An NQR line leaves out the hyperfine field of that order, which would split it.", "The remaining notes are on the crystal's structure and ground state.", "r²SCAN can give a metal moments that are too large, or that the real one lacks, and can choose the wrong order."], "caution": "Some of these results are doubtful; see the notes after them.", "values": {"sites": {"Ti": {"Vzz_1e21_V_per_m2": 1.76, "asymmetry": 0.0, "isotope": "49Ti", "quadrupole_coupling_size_MHz": 10.5, "highest_NQR_line_MHz": 2.25}, "Nb": {"Vzz_1e21_V_per_m2": 7.17, "asymmetry": 0.0, "Vzz_axis": "along c", "isotope": "93Nb", "quadrupole_coupling_size_MHz": 55.5, "highest_NQR_line_MHz": 9.24}, "Zn1": {"Vzz_1e21_V_per_m2": -4.28, "asymmetry": 0.0, "isotope": "67Zn", "quadrupole_coupling_size_MHz": 12.6, "highest_NQR_line_MHz": 3.79}, "Zn2": {"Vzz_1e21_V_per_m2": -4.47, "asymmetry": 0.0, "isotope": "67Zn", "quadrupole_coupling_size_MHz": 13.2, "highest_NQR_line_MHz": 3.95}}}, "structure": {"cell": {"a": 2.827, "c": 11.658}, "sites": [["Ti", "2g", 0, 0, 0.3344], ["Nb", "1a", 0, 0, 0], ["Zn", "1d", 0.5, 0.5, 0.5], ["Zn", "2h", 0.5, 0.5, 0.1701]], "relaxed_in": "r²SCAN", "starting_structure": "a calculated one from the Alexandria database"}, "ground_state": {"method": "r²SCAN", "program": "dft", "energy_above_hull_meV_per_atom": 21, "magnetic_order": "antiferromagnetic", "kind_of_order_is_decided_in_this_method": false}, "notes_on_the_results": {"notes": ["By Löwdin's projections, Nb's d orbitals hold 4.79 electrons, and dxy + dx²−y² − (dxz + dyz)/2 − dz² is +0.12, with z along the axis of Vzz. These counts move charge from anions to cations, so they compare only between sites with like neighbours, and to about 0.03 electron. A positive imbalance makes Vzz more positive, but uneven p orbitals, which aren't counted, often outweigh it.", "At Ti, Zn1 and Zn2, a coarser mesh of k-points may change the gradient by up to a quarter, or by 0.04 × 10²¹ V/m² where it is small.", "The remaining notes are on the crystal's structure and ground state.", "The magnetic order is undecided, since the lowest states are too close to rank with confidence."]}, "run_times": {"this_property": ["r²SCAN single point with electric field gradients, 2 runs (12 atoms, spin-polarised): 19 s (676 k-points) and 48 s (968 k-points) on 16 vCPUs (AMD EPYC).", "r²SCAN single point (12 atoms, 648 k-points, spin-polarised): 37 s on 16 vCPUs (AMD EPYC).", "Together these used 28 vCPU-minutes."]}}